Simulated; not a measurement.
{"formula": "Ba2Ni2Rh", "space_group": "R-3m", "property": "magnetic ground state among collinear orders", "method": {"name": "r²SCAN+rVV10", "program": "dft", "known_error": "On metals with no moment on V to Ni or in an f shell in our tests, it told rightly whether a magnet has a net moment or is an antiferromagnet in 4 of 7, gave moments to 7 of 18 that have no magnetic order, and made weak magnets' moments several times too large. Its competing phases and elements may have used any of our builds. Put on one zero, their energies agreed within 0.13 meV per atom in nine of ten, but about one magnetic run in fifty ended in another state."}, "notes": ["The moments are spins alone, and a site's is that within a sphere whose radius is about 0.4 of its atom's shortest bond."], "caution": "Some of these results are doubtful; see the notes after them.", "values": {"magnetic_order": "ferromagnetic", "kind_of_order_is_decided_in_this_method": false, "net_moment_μB_per_formula_unit": 0.77, "magnetisation_T": 0.063, "site_moments_μB": {"Ba": 0.04, "Ni": 0.03, "Rh": 0.05}, "spin_polarisation_at_fermi_level_percent": -12, "list_of_orders": [{"order": "parallel spins", "energy_meV_per_magnetic_atom": -3.1}, {"order": "no moments", "energy_meV_per_magnetic_atom": 0}]}, "structure": {"cell": {"a": 4.243, "c": 27.148}, "sites": [["Ba", "6c", 0, 0, 0.4233], ["Ni", "6c", 0, 0, 0.3218], ["Rh", "3a", 0, 0, 0]], "relaxed_in": "r²SCAN+rVV10", "starting_structure": "a calculated one from the Alexandria database"}, "ground_state": {"method": "r²SCAN+rVV10", "program": "dft", "energy_above_hull_meV_per_atom": 18}, "notes_on_the_results": {"notes": ["By their coarse meshes of k-points, the list's energies can be several meV off.", "The polarisation is averaged over about 0.1 eV, and is negative since it favours the minority spin.", "The magnetic order is undecided, since no order with opposed spins was tried. The values are for parallel spins. DFT often gives a metal weak moments that the real one lacks, so this one's may not be real.", "This is the lowest state found from two collinear starts. The list's distances and energies, per Ni or Rh atom, are from rougher runs with fewer k-points, on the structure relaxed from parallel spins. With the two compared states relaxed and with the full k-points, the best other state lies 5.7 meV per Ni or Rh atom higher. Most of the moment lies outside the spheres of the atoms that count as magnetic, so these energies aren't couplings between those atoms' spins."]}}